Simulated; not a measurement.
{"formula": "Li2MoO4", "space_group": "R-3", "property": "relaxed structure and ground state", "method": {"name": "PBE", "program": "dft", "in_general": "The crystal is relaxed with density functional theory in a plane-wave PAW code, using PBE, a GGA functional, with spin. DFT starts from a learned potential's guess (PET-MAD or PET-OMat) where that lies near the starting structure, and from the starting structure too where the guess goes far. A few collinear magnetic orders are tried wherever a moment survives, and the relaxation keeps the starting symmetry unless such an order lowers it. All this is at 0 K, for perfectly ordered crystals, without zero-point energy, spin–orbit coupling, a Hubbard U or long-range dispersion forces."}, "structure": {"cell": {"a": 14.52, "c": 9.677}, "sites": [["Li", "18f", 0.0174, 0.2109, 0.4144], ["Li", "18f", 0.0198, 0.2124, 0.0849], ["Mo", "18f", 0.0164, 0.2122, 0.7497], ["O", "18f", 0.0013, 0.3264, 0.7488], ["O", "18f", 0.0843, 0.2106, 0.5974], ["O", "18f", 0.0851, 0.2116, 0.902], ["O", "18f", 0.0977, 0.2104, 0.2497]], "relaxed_in": "PBE", "starting_structure": "a measured one from the Crystallography Open Database", "before_relaxation": {"space_group": "R-3", "cell": {"a": 14.318, "c": 9.576}, "sites": [["Li", "18f", 0.0194, 0.2117, 0.4139], ["Li", "18f", 0.0242, 0.2136, 0.0851], ["Mo", "18f", 0.0193, 0.2151, 0.7494], ["O", "18f", 0.0019, 0.3283, 0.7487], ["O", "18f", 0.0875, 0.2138, 0.5965], ["O", "18f", 0.0889, 0.2145, 0.9019], ["O", "18f", 0.0996, 0.2098, 0.2502]]}}, "values": {"volume_Å3_per_atom": 14.02, "density_g_per_cm3": 2.94, "formation_energy_eV_per_atom": -2.206, "band_gap_eV": 4.38, "least_direct_gap_eV": 4.41, "magnetic_order": "none"}, "measured": ["Measured at 150 K: a = 14.318 Å and c = 9.576 Å (Yip et al., Dalton Transactions, 2009; COD 7024042). The relaxed volume is 3.9% larger. In the measured cell, the relaxed fractional coordinates put every atom within 0.06 Å of its measured place."], "notes_on_the_results": {"notes": ["Relaxed Li₂MoO₄: space group R-3, 42 atoms in the primitive cell, 14.02 Å³ per atom, 2.94 g/cm³", "Neighbours: Li1 and Li2 have 4 O at 1.96 to 2.02 Å [LiO₄ tetrahedron, angles 103 to 116°]. Mo has 4 O at 1.78 Å [MoO₄ tetrahedron]. O1, O2, O3 and O4 have 1 Mo at 1.78 Å and 2 Li at 1.96 to 2.02 Å. The shortest Li–Li distance is 3.19 Å and Li–Mo 3.24 Å.", "Formation energy: −2.206 eV per atom, from bcc Li (space group Im-3m), bcc Mo (space group Im-3m) and O₂ molecules.", "Magnetism: no moments survive from a start with parallel spins.", "Band gap (PBE): 4.38 eV, indirect, from Γ to the zone-boundary point k = (0.5, 0, 0.5). The least direct gap is 4.41 eV, at a point near k = (0.27, −0.07, 0.13). Here k is in the reciprocal axes of the conventional cell."]}, "run_times": {"this_calculation": ["The learned potential PET-MAD, first guess at the structure, which DFT may not use (42 atoms): 11 s on 4 vCPUs (AMD EPYC).", "PBE single point, 2 runs (42 atoms): 10 s (3×3×3 k-mesh, spin-polarised) and 11 s (80 k-points) on 16 vCPUs (Intel Xeon).", "PBE relaxation (42 atoms, 3×3×3 k-mesh, 6 steps): 9 s on 16 vCPUs (Intel Xeon).", "PBE single point with band energies, 2 runs (42 atoms, 3×3×3 k-mesh): 15 s (bands at 48 k-points) and 23 s (bands at 50 k-points) on 16 vCPUs (Intel Xeon).", "Together these used 19 vCPU-minutes."]}}